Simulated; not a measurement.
{"title": "Selective deposition: H₂ [hydrogen] on what Mo(cht)(CO)₃ [tricarbonyl(cycloheptatriene)molybdenum] leaves on β-Si₃N₄(0001) with 6.0 OH and 6.0 NH per nm²", "notation": "A star marks what is bound to the surface. ·H marks a molecule or ligand that has taken up a hydrogen. cht is cycloheptatriene and CO is carbonyl. Where an atom is called the face's, it may be the fragment's.", "series": [{"series": "Selective deposition: H₂ [hydrogen] on what Mo(cht)(CO)₃ [tricarbonyl(cycloheptatriene)molybdenum] leaves on each surface", "what_changes": "the surface"}, {"series": "Selective deposition: H₂ [hydrogen] on what each precursor leaves on β-Si₃N₄(0001) with 6.0 OH and 6.0 NH per nm²", "what_changes": "the precursor"}, {"series": "Selective deposition: each co-reactant on what Mo(cht)(CO)₃ [tricarbonyl(cycloheptatriene)molybdenum] leaves on β-Si₃N₄(0001) with 6.0 OH and 6.0 NH per nm²", "what_changes": "the co-reactant"}], "method": {"slab": "The slab was cut from the bulk crystal, with five atomic planes. Its lowest layers are held at the bulk's places, and their cut bonds are capped with H. Its top was annealed with the learned potential PET-MAD-S 1.6, and r²SCAN+rVV10 then chose among several forms. It carries the product of the fastest first reaction that was found, Mo(cht)(CO)₃ → Mo(cht)(CO)₂* + CO. For this record DFT relaxed all but the 60 held atoms of the slab's 170 (MoSi₄₅C₉H₄₄N₆₀O₁₁), in a periodic cell of 13.16 by 13.16 Å at 120° (1.50 nm²) that is 27.5 Å high.", "dft": "Plane-wave PAW DFT, with a cutoff of 540 eV (around which the plane waves fade out), the Γ point alone, Gaussian smearing of 0.01 eV and a dipole correction. Each gas is one molecule in a box, at the same cutoff. Structures were converged on r²SCAN+rVV10's own forces, to 0.03 eV/Å unless a doubt says otherwise, by our optimiser, in which a learned potential only chooses the next point. Each energy is then a single point with a search for lower electronic states, magnetic ones included. The values in HSE06-D3(BJ), optB88-vdW, rev-vdW-DF2 and ωB97M-V are such single points on r²SCAN+rVV10's structures, and not those methods' own minima or saddles.", "search_for_poses": "The bound state is the lowest unreacted one that the searches for reactions met, so only places near the reacting sites were tried.", "search_for_reactions": "The sorts of reaction were chosen by rule, from the molecule's groups and the face's sites. Each was searched with the potential PET-MAD (PET-MAD-S 1.6, learned from r²SCAN without spin), with D3(BJ) added, from many docked starts at a few sites of each kind, by climbing from half-made bonds and by driving them. A second search with a learned potential proposed further paths. DFT followed the likeliest paths of the likeliest sorts, going by their tops and by how firmly their products are held. A product is its own path's, and a lower one may lie at another site. A saddle has a negative curvature in DFT, and was followed down on both sides. No barrier was searched for between the gas, the bound state and a path's own start. A lower path, or another reaction altogether, may exist.", "warnings": "The optimiser's points go through the program's interface for dynamics, which can warn of a trajectory's energy whenever the search jumps to an unrelated structure. A real change of electronic state at a given structure shows against its single point, and is then listed as a doubt.", "states": "All of these are r²SCAN+rVV10's, unless a key names another method. An atom's number is its place in the cell, and a bonded neighbour is any atom within about 1.3 times the sum of the covalent radii, which at a saddle can be a mere contact. Energies count from the surface before the step, with any arriving gas far away. An imaginary wavenumber is from DFT's curvature along a direction that the optimiser's model gave, so its size is a lower limit. A slab's gap and edges are those of the whole thin slab at its k-points, surface states and underside included, so they aren't the material's own. Where a molecule has no bound empty level, its LUMO is a state of its box. The dipole is the whole cell's, and is positive where its positive end is on top. Lists of vibrations hold the other atoms still, and so can give a smaller imaginary one. Positions are those of the molecule and the atoms that hold it, with the vacuum along +z."}, "known_errors": ["This method's transition states missed our check against measurements: r²SCAN+rVV10 put 18 of 19, mostly of small molecules on silicon and metals, lower against the gas than experiments do, and was off by 0.38 eV on average (76% of their mean size, or 3.7 decades in a rate at 250 °C), and rev-vdW-DF2 by 0.30 eV (59%). A second check judged r²SCAN+rVV10's mean errors by pass marks that we fixed beforehand. Its measurements are mostly of small molecules, and its desorptions mostly of weakly bound ones, near 200 K. The 55 free-energy barriers to desorption from metals were 22% off, mostly too high, which passes, but is no better than guessing one value for all (rev-vdW-DF2 was 30% off, mostly too low, and misses). Without Au and Ag r²SCAN+rVV10's error is 32%, which would miss. The 31 on bare oxides and graphite were 18% off, which passes (rev-vdW-DF2 was 29% off, and misses). The 20 prefactors of desorption were 1.5 decades off, mostly too high, which only just passes, but is no better than guessing one value for all. The 16 free-energy barriers to a first reaction on metals were 26% off, mostly too low, which misses (rev-vdW-DF2 was 26% off, mostly too low, and misses). The 14 free-energy barriers to a layer's decomposition on metals were 51% off, mostly too high, which misses, and is no better than guessing one value for all (rev-vdW-DF2 was 50% off, and misses). The worst was four times too high, in a perfect layer that left its fragments no free site, and 3 more layers gave no value. The 10 chances that a precursor reacts at a collision were 4.2 decades off, too high in 8, which misses, and is no better than guessing one value for all (rev-vdW-DF2 was 4.0 decades off, too high in 8, and misses). About half of those references are our estimates from the dose that saturates a face, whereas the calculation is for its best site. The 12 chances that H₂ or CH₄ reacts at a collision with a metal were 1.6 decades off, too high in 12, which passes (rev-vdW-DF2 was 1.0 decades off, too high in 10, and passes). The 43 full layers' densities were 27% off, which misses. On metals the outcome was right for 42 of 43 molecules that react on heating, and 18 of 27 that leave whole, which misses. Another 5 of its slowest cases hadn't ended. No rate was checked for a precursor of Mo, Ru or Hf, on a native oxide, or for any precursor on a layer.", "In r²SCAN+rVV10, 39 bound states moved by 0.02 eV on average (1% of the binding), and by 0.2 eV at most. The tops of 34 fastest reactions moved by 0.11 eV (11% of the barrier): four were lower by 0.1 to 0.5 eV, and three were higher, the worst by 0.8 and 1.2 eV. Once a slower reaction's top fell by 0.5 eV, which made it the fastest. Both searches share their potentials and their rules for sites, so they can miss the same path.", "Outside the rates, energies are electronic ones, extrapolated to no smearing, with no zero-point, thermal or entropy terms and no spin–orbit coupling. They hold for this slab and coverage, and the slab's size wasn't varied for this case.", "The face is one ideal slab, without steps, defects or impurities other than any that its description names, and it carries one such molecule in each cell.", "These are calculated steps on ideal slabs, and no forecast of whether or where a film grows, even where the methods agree. A rule that we built on such steps called 22 of 50 published cases of selective deposition rightly (44%), where always saying “no selectivity” gets 25.", "The hydroxylated Si₃N₄ slab isn't in its lowest form. The values here count from the slab as it was prepared, unless they say otherwise."], "doubts": ["The fragment is taken as given. By r²SCAN+rVV10 at 250 °C and 10 Pa it forms at 10^-8.5 s⁻¹ for each site. That first reaction has doubts of its own.", "Some of these results are doubtful; see the notes after them."], "binding": {"value": {"quantity": "adsorption energy, which is negative where it binds. With its sign turned it's the barrier to desorption, if none lies in the way of adsorption", "eV": {"r²SCAN+rVV10": -0.07, "HSE06-D3(BJ)": -0.09, "optB88-vdW": -0.1, "rev-vdW-DF2": -0.08, "ωB97M-V": -0.09}, "agreement": "The slab's 5 methods with dispersion agree on the sign, and span 0.03 eV, about a value near zero."}, "held_by": "no bond or hydrogen bond, going by distances", "shortest_distances_Å": {"its H to the face's O": 2.73}, "states": {"the surface alone": {"bonded_neighbours_Å": {"Si87": "O135 1.64, N98 1.71, N96 1.72, N81 1.74", "O135": "H138 0.97, Si87 1.64"}, "bader_charges_e": {"Si87": 3.25, "O135": -1.47}, "gap_eV": {"r²SCAN+rVV10": 2.46, "HSE06-D3(BJ)": 3.26}, "band_edges_from_the_vacuum_eV": {"r²SCAN+rVV10": {"highest_filled": -4.9, "lowest_empty": -2.44}, "HSE06-D3(BJ)": {"highest_filled": -5.36, "lowest_empty": -2.09}}, "dipole_e_Å": -0.66}, "the free molecule": {"bonded_neighbours_Å": {"H171": "H172 0.74"}, "bader_charges_e": {"H171": 0.0}, "homo_lumo_gap_eV": {"r²SCAN+rVV10": 10.91, "HSE06-D3(BJ)": 11.49}}, "the bound molecule": {"bonded_neighbours_Å": {"Si87": "O135 1.64, N98 1.71, N96 1.72, N81 1.74", "O135": "H138 0.97, Si87 1.64", "H171": "H172 0.74"}, "bader_charges_e": {"Si87": 3.25, "O135": -1.47, "H171": 0.01, "sum over the atoms from the gas": 0.0}, "gap_eV": {"r²SCAN+rVV10": 2.46, "HSE06-D3(BJ)": 3.27}, "dipole_e_Å": -0.66}}, "vibrations": {"method": "r²SCAN+rVV10, harmonic, with imaginary wavenumbers written as negative", "moving_atoms": "H2", "zero_point_energy_less_the_reactants_eV": 0.05, "wavenumbers_per_cm": [4382, 336, 216, 157, 109, 83]}, "positions_Å": "N81 1.95 -6.22 11.55; Si87 1.54 -5.38 13.02; N96 2.21 -3.80 13.15; N98 -0.16 -5.19 12.97; O135 2.08 -6.22 14.32; H138 1.90 -7.17 14.22; H171 0.30 -5.22 16.13; H172 -0.38 -5.12 16.42"}, "reactions": [{"sort": "displacement of the whole fragment from the face", "equation": "Mo(cht)(CO)₂* + H₂ → Mo(cht)(CO)₂(H₂), which leaves the face", "reacting_bonds": {"where_the_path's_search_began": "at the grafted Mo", "bonds_to_form": ["Mo151–H172"], "bonds_to_break": ["Mo151–O141"], "pairs_that_the_search_drew_together": ["Mo151–H171"], "bonds_free_to_break_or_stay": ["H171–H172"]}, "outcome": "One saddle was found on the path.", "values": [{"quantity": "barrier, from the bound molecule to the highest saddle", "eV": {"r²SCAN+rVV10": 0.64, "HSE06-D3(BJ)": 0.65, "optB88-vdW": 0.67, "rev-vdW-DF2": 0.65, "ωB97M-V": 0.64}, "agreement": "The slab's 5 methods with dispersion span 0.03 eV, or 5% of r²SCAN+rVV10's value."}, {"quantity": "energy of the highest saddle, from the reactants apart", "eV": {"r²SCAN+rVV10": 0.57, "HSE06-D3(BJ)": 0.56, "optB88-vdW": 0.57, "rev-vdW-DF2": 0.58, "ωB97M-V": 0.55}, "agreement": "The slab's 5 methods with dispersion agree on the sign, and span 0.03 eV, or 5% of r²SCAN+rVV10's value."}, {"quantity": "reaction energy with all the products on the surface, from the reactants apart", "eV": {"r²SCAN+rVV10": 0.05, "HSE06-D3(BJ)": 0.04, "optB88-vdW": 0.14, "rev-vdW-DF2": 0.09, "ωB97M-V": -0.04}, "agreement": "The slab's 5 methods with dispersion disagree on the sign, and span 0.18 eV, about a value near zero."}, {"quantity": "reaction energy with the by-product in the gas, from the reactants apart", "eV": {"r²SCAN+rVV10": 0.78, "HSE06-D3(BJ)": 0.74, "optB88-vdW": 0.91, "rev-vdW-DF2": 0.64, "ωB97M-V": 0.71}, "agreement": "The slab's 5 methods with dispersion agree on the sign, and span 0.27 eV, or 35% of r²SCAN+rVV10's value."}, {"quantity": "desorption energy of the by-product, which includes the surface's relaxation afterwards, with no barrier searched for", "eV": {"r²SCAN+rVV10": 0.73, "HSE06-D3(BJ)": 0.7, "optB88-vdW": 0.77, "rev-vdW-DF2": 0.55, "ωB97M-V": 0.75}, "agreement": "The slab's 5 methods with dispersion agree on the sign, and span 0.22 eV, or 30% of r²SCAN+rVV10's value."}], "states": [{"state": "the path's start", "is": "a minimum", "energy_eV": -0.07, "lengths_Å": {"Mo151–H172": 4.87, "Mo151–O141": 2.28, "Mo151–H171": 5.38, "H171–H172": 0.74}, "bonded_neighbours_Å": {"O141": "H144 1.01, Si90 1.66, Mo151 2.28", "Mo151": "8 C at 1.88 to 2.57, O141 2.28", "H171": "H172 0.74", "H172": "H171 0.74"}, "bader_charges_e": {"O141": -1.49, "Mo151": 1.41, "H171": -0.01, "H172": 0.01, "sum over the atoms from the gas": 0.0}, "gap_eV": {"r²SCAN+rVV10": 2.47, "HSE06-D3(BJ)": 3.27}, "dipole_e_Å": -0.66}, {"state": "the saddle", "is": "a saddle", "energy_eV": 0.57, "lengths_Å": {"Mo151–H172": 2.33, "Mo151–O141": 2.71, "Mo151–H171": 2.27, "H171–H172": 0.76}, "angles_deg": {"O141–Mo151–H172": 58, "H171–H172–Mo151": 76}, "imaginary_wavenumber_per_cm": 110, "bonded_neighbours_Å": {"O141": "H144 0.98, Si90 1.65", "Mo151": "8 C at 1.91 to 2.56", "H171": "H172 0.76", "H172": "H171 0.76"}, "bader_charges_e": {"O141": -1.49, "Mo151": 1.39, "H171": 0.01, "H172": -0.02}, "gap_eV": {"r²SCAN+rVV10": 2.48, "HSE06-D3(BJ)": 3.21}, "dipole_e_Å": -0.56}, {"state": "the path's end", "is": "a minimum", "energy_eV": 0.05, "lengths_Å": {"Mo151–H172": 1.87, "Mo151–O141": 3.97, "Mo151–H171": 1.86, "H171–H172": 0.84}, "bonded_neighbours_Å": {"O141": "H144 0.97, Si90 1.63", "Mo151": "H171 1.86, H172 1.87, 8 C at 1.94 to 2.49", "H171": "H172 0.84, Mo151 1.86", "H172": "H171 0.84, Mo151 1.87"}, "bader_charges_e": {"O141": -1.47, "Mo151": 1.3, "H171": 0.03, "H172": -0.08}, "gap_eV": {"r²SCAN+rVV10": 2.69, "HSE06-D3(BJ)": 3.46}, "dipole_e_Å": -0.21}, {"state": "the surface after the step", "is": "a minimum", "bonded_neighbours_Å": {"O141": "H144 0.97, Si90 1.63"}, "bader_charges_e": {"O141": -1.46}, "gap_eV": {"r²SCAN+rVV10": 4.69, "HSE06-D3(BJ)": 5.07}, "band_edges_from_the_vacuum_eV": {"r²SCAN+rVV10": {"highest_filled": -6.61, "lowest_empty": -1.92}, "HSE06-D3(BJ)": {"highest_filled": -7.25, "lowest_empty": -2.17}}, "dipole_e_Å": -1.2}, {"state": "the leaving gas", "is": "a molecule of MoC₉H₁₀O₂", "lengths_Å": {"Mo151–H172": 1.86, "Mo151–H171": 1.84, "H171–H172": 0.85}, "bonded_neighbours_Å": {"Mo151": "H171 1.84, H172 1.86, 8 C at 1.95 to 2.50", "H171": "H172 0.85, Mo151 1.84", "H172": "H171 0.85, Mo151 1.86"}, "bader_charges_e": {"Mo151": 1.26, "H171": 0.0, "H172": -0.1}, "homo_lumo_gap_eV": {"r²SCAN+rVV10": 2.71, "HSE06-D3(BJ)": 3.46}}], "vibrations_at_its_top": {"method": "r²SCAN+rVV10, harmonic, with imaginary wavenumbers written as negative", "moving_atoms": "C9H12MoO3", "zero_point_energy_less_the_reactants_eV": 0.09, "wavenumbers_per_cm": [4109, 3473, 3382, 3167, 3159, 3155, 3144, 3136, 3114, 3086, 2980, 1948, 1823, 1576, 1506, 1498, 1466, 1453, 1428, 1375, 1320, 1261, 1240, 1218, 1186, 1094, 1075, 1005, 1002, 991, 963, 949, 930, 925, 899, 884, 845, 832, 795, 742, 711, 705, 700, 625, 605, 592, 561, 544, 528, 510, 498, 496, 485, 466, 445, 373, 358, 354, 331, 273, 253, 238, 209, 190, 161, 153, 125, 121, 82, 68, 53, 47, 30, 22, -140]}, "positions_Å": {"the saddle": "Si90 -2.68 7.80 12.99; O141 -2.14 8.63 14.31; H144 -1.26 9.03 14.13; Mo151 -2.77 9.36 16.84; C152 -0.25 10.06 18.07; C153 -1.65 10.60 18.31; C154 -2.66 9.89 19.01; C155 -2.80 8.47 19.02; C156 -2.09 7.53 18.26; C157 -1.01 7.75 17.34; C158 -0.28 8.89 17.13; H159 0.35 10.86 17.62; H160 0.23 9.79 19.02; H161 -1.75 11.68 18.35; H162 -3.44 10.45 19.51; H163 -3.66 8.09 19.56; H164 -2.48 6.52 18.29; H165 -0.81 6.91 16.68; H166 0.44 8.88 16.31; C167 -4.57 9.99 16.68; O168 -5.67 10.37 16.48; C169 -2.40 11.04 15.95; O170 -2.13 12.11 15.57; H171 -4.06 7.75 15.90; H172 -3.44 7.31 15.96", "the surface after the step": "Si90 -2.69 7.82 13.02; O141 -2.24 8.69 14.32; H144 -1.32 8.99 14.26"}}, {"sort": "displacement of the fragment's CO", "equation": "Mo(cht)(CO)₂* + H₂ → Mo(cht)(CO)(H₂)* + CO", "reacting_bonds": {"where_the_path's_search_began": "at the grafted Mo", "bonds_to_form": ["Mo151–H172"], "bonds_to_break": ["Mo151–C169"], "pairs_that_the_search_drew_together": ["Mo151–H171"], "bonds_free_to_break_or_stay": ["H171–H172"]}, "outcome": "Two saddles were found on the path. Another proposed path has a saddle 0.90 eV lower in r²SCAN+rVV10, but was passed over, as its product was poorer or its other stages higher or not found.", "values": [{"quantity": "barrier, from the bound molecule to the highest saddle", "eV": {"r²SCAN+rVV10": 1.57, "HSE06-D3(BJ)": 1.57, "optB88-vdW": 1.62, "rev-vdW-DF2": 1.62, "ωB97M-V": 1.43}, "agreement": "The slab's 5 methods with dispersion span 0.19 eV, or 12% of r²SCAN+rVV10's value."}, {"quantity": "energy of the highest saddle, from the reactants apart", "eV": {"r²SCAN+rVV10": 1.5, "HSE06-D3(BJ)": 1.48, "optB88-vdW": 1.51, "rev-vdW-DF2": 1.54, "ωB97M-V": 1.34}, "agreement": "The slab's 5 methods with dispersion agree on the sign, and span 0.20 eV, or 13% of r²SCAN+rVV10's value."}, {"quantity": "reaction energy with all the products on the surface, from the reactants apart", "eV": {"r²SCAN+rVV10": 1.38, "HSE06-D3(BJ)": 1.26, "optB88-vdW": 1.4, "rev-vdW-DF2": 1.45, "ωB97M-V": 0.97}, "agreement": "The slab's 5 methods with dispersion agree on the sign, and span 0.48 eV, or 35% of r²SCAN+rVV10's value."}, {"quantity": "reaction energy with the by-product in the gas, from the reactants apart", "eV": {"r²SCAN+rVV10": 1.48, "HSE06-D3(BJ)": 1.3, "optB88-vdW": 1.5, "rev-vdW-DF2": 1.46, "ωB97M-V": 1.03}, "agreement": "The slab's 5 methods with dispersion agree on the sign, and span 0.47 eV, or 32% of r²SCAN+rVV10's value."}, {"quantity": "desorption energy of the by-product, which includes the surface's relaxation afterwards, with no barrier searched for", "eV": {"r²SCAN+rVV10": 0.11, "HSE06-D3(BJ)": 0.03, "optB88-vdW": 0.1, "rev-vdW-DF2": 0.02, "ωB97M-V": 0.06}, "agreement": "The slab's 5 methods with dispersion agree on the sign, and span 0.09 eV, or 82% of r²SCAN+rVV10's value."}], "states": [{"state": "saddle 2", "is": "a saddle", "energy_eV": 1.5, "lengths_Å": {"Mo151–H172": 1.87, "Mo151–C169": 2.63, "Mo151–H171": 1.87, "H171–H172": 0.83}, "angles_deg": {"C169–Mo151–H172": 113, "H171–H172–Mo151": 77}, "imaginary_wavenumber_per_cm": 95, "bonded_neighbours_Å": {"Mo151": "H172 1.87, H171 1.87, C167 1.88, C156 2.22, C155 2.25, C154 2.28, C153 2.33, C157 2.47, C169 2.63, O141 2.34", "C169": "O170 1.15, Mo151 2.63", "H171": "H172 0.83, Mo151 1.87", "H172": "H171 0.83, Mo151 1.87"}, "bader_charges_e": {"Mo151": 1.38, "C169": 1.01, "H171": -0.06, "H172": 0.01}, "gap_eV": {"r²SCAN+rVV10": 2.4, "HSE06-D3(BJ)": 3.07}, "dipole_e_Å": -0.79}, {"state": "the path's end", "is": "a minimum", "energy_eV": 1.38, "lengths_Å": {"Mo151–H172": 1.84, "Mo151–C169": 3.37, "Mo151–H171": 1.86, "H171–H172": 0.84}, "bonded_neighbours_Å": {"Mo151": "H172 1.84, H171 1.86, C167 1.88, C156 2.24, C155 2.26, C153 2.28, C154 2.28, C157 2.44, C158 2.60, O141 2.30", "C169": "O170 1.13", "H171": "H172 0.84, Mo151 1.86", "H172": "H171 0.84, Mo151 1.84"}, "bader_charges_e": {"Mo151": 1.34, "C169": 1.15, "H171": -0.07, "H172": 0.0}, "gap_eV": {"r²SCAN+rVV10": 2.58, "HSE06-D3(BJ)": 3.42}, "dipole_e_Å": -0.86}, {"state": "the surface after the step", "is": "a minimum", "lengths_Å": {"Mo151–H172": 1.85, "Mo151–H171": 1.88, "H171–H172": 0.84}, "bonded_neighbours_Å": {"Mo151": "H172 1.85, H171 1.88, C167 1.87, C156 2.24, C155 2.26, C153 2.27, C154 2.27, C157 2.43, C158 2.60, O141 2.27", "H171": "H172 0.84, Mo151 1.88", "H172": "H171 0.84, Mo151 1.85"}, "bader_charges_e": {"Mo151": 1.34, "H171": -0.09, "H172": 0.0}, "gap_eV": {"r²SCAN+rVV10": 2.81, "HSE06-D3(BJ)": 3.49}, "band_edges_from_the_vacuum_eV": {"r²SCAN+rVV10": {"highest_filled": -4.72, "lowest_empty": -1.91}, "HSE06-D3(BJ)": {"highest_filled": -5.21, "lowest_empty": -1.72}}, "dipole_e_Å": -0.83}]}], "other_sorts_that_were_searched": [{"sort": "transfer of its hydrogen to the fragment's cht", "equation": "Mo(cht)(CO)₂* + H₂ → MoH(CO)₂(cht·H)*", "outcome": "DFT followed it, but its top, its product or its rate was unsound, so its values are left out. As calculated it wasn't clearly faster than those that are given, though it might be."}], "rates": {"about": "Rates are by transition-state theory, from each named method's energies on r²SCAN+rVV10's structures, with a value for each temperature. The spread is the range of the methods' logarithms. rev-vdW-DF2 and optB88-vdW are close kin, so their agreement shows little. Gases are ideal, with their translation, rigid rotation, symmetry number and spin. Calculated vibrations are r²SCAN+rVV10's harmonic ones, of the whole molecule and of the surface's light atoms that it engages. A small imaginary one counts as real, and any under 50 cm⁻¹ is raised to that. Every site is taken to cover 0.2 nm², to match the calculated one, to ignore its neighbours and to trap each molecule that strikes it while it's empty. Desorption follows from that by detailed balance. “At once” marks a constant over kT/h, about 10¹³ s⁻¹, where this theory fails and no spread is given. A reaction's rate is how fast an unreacted site is converted for good, if that were its only reaction. A product can fall back until its by-product leaves, or until a further step uses it up, which is assumed to take a second. Only the time that a site spends unreacted is counted, so a rate can exceed that step's. The rate includes the wait for a molecule, so it can't exceed the collisions, and methods that all reach that limit may still differ on the barrier. Tunnelling, other conformers and a weakly bound molecule's free gliding are left out, so the spread isn't the whole error. These are single steps on an ideal face, and not rates of growth.", "celsius": [150, 250, 350, 450], "gas_pressure_Pa": 10, "log10_collisions_with_a_site_per_second": [5.3, 5.2, 5.2, 5.1], "the_whole_molecule": {"vibrations": "calculated", "entropy_of_adsorption_J_per_mol_K_at_250_C_and_1_bar": -70, "desorption": {"log10_prefactor_per_second_at_250_C": 12.7, "arrhenius_activation_energy_eV_at_250_C": {"optB88-vdW": 0.01}, "log10_rate_constant_per_second": {"r²SCAN+rVV10": [12.9, 12.9, 12.8, 12.8], "rev-vdW-DF2": [12.9, 12.8, 12.8, 12.8], "optB88-vdW": [12.5, 12.6, 12.6, 12.6], "HSE06-D3(BJ)": [12.7, 12.7, 12.7, 12.6], "ωB97M-V": [12.7, 12.7, 12.7, 12.7], "spread": [0.4, 0.3, 0.2, 0.2]}}, "log10_share_of_sites_taken_if_it_did_not_react": {"r²SCAN+rVV10": [-7.6, -7.7, -7.6, -7.6], "rev-vdW-DF2": [-7.6, -7.6, -7.6, -7.6], "optB88-vdW": [-7.3, -7.4, -7.4, -7.4], "HSE06-D3(BJ)": [-7.4, -7.5, -7.5, -7.5], "ωB97M-V": [-7.4, -7.5, -7.5, -7.5], "spread": [0.3, 0.3, 0.2, 0.2]}}, "reactions": [{"equation": "Mo(cht)(CO)₂* + H₂ → Mo(cht)(CO)₂(H₂), which leaves the face", "vibrations": "calculated", "over_its_transition_state_from_the_bound_molecule": {"log10_prefactor_per_second_at_250_C": 11.5, "arrhenius_activation_energy_eV_at_250_C": {"r²SCAN+rVV10": 0.65, "rev-vdW-DF2": 0.67, "optB88-vdW": 0.69, "HSE06-D3(BJ)": 0.66, "ωB97M-V": 0.66}, "log10_rate_constant_per_second": {"r²SCAN+rVV10": [3.7, 5.2, 6.2, 6.9], "rev-vdW-DF2": [3.6, 5.1, 6.1, 6.8], "optB88-vdW": [3.3, 4.9, 5.9, 6.7], "HSE06-D3(BJ)": [3.6, 5.1, 6.1, 6.9], "ωB97M-V": [3.7, 5.2, 6.2, 6.9], "spread": [0.4, 0.3, 0.3, 0.2]}}, "log10_reverse_rate_constant_per_second": {"r²SCAN+rVV10": [6.9, 8.0, 8.8, 9.4], "rev-vdW-DF2": [7.3, 8.3, 9.0, 9.6], "optB88-vdW": [7.9, 8.8, 9.5, 10.0], "HSE06-D3(BJ)": [6.9, 8.0, 8.8, 9.3], "ωB97M-V": [6.0, 7.3, 8.1, 8.8], "spread": [1.9, 1.5, 1.4, 1.2]}, "desorption_of_its_by_product": {"log10_prefactor_per_second_at_250_C": 17.9, "arrhenius_activation_energy_eV_at_250_C": {"r²SCAN+rVV10": 0.61, "optB88-vdW": 0.65, "HSE06-D3(BJ)": 0.58, "ωB97M-V": 0.63}, "log10_rate_constant_per_second": {"r²SCAN+rVV10": [10.5, 12.0, 12.9, "at once"], "rev-vdW-DF2": [12.7, "at once", "at once", "at once"], "optB88-vdW": [10.1, 11.6, 12.6, "at once"], "HSE06-D3(BJ)": [10.9, 12.2, "at once", "at once"], "ωB97M-V": [10.3, 11.8, 12.7, "at once"], "spread": [2.6, null, null, null]}}, "log10_chance_that_a_colliding_molecule_reacts_before_it_leaves": {"r²SCAN+rVV10": [-9.2, -7.7, -6.6, -5.8], "rev-vdW-DF2": [-9.3, -7.8, -6.7, -5.9], "optB88-vdW": [-9.2, -7.7, -6.6, -5.9], "HSE06-D3(BJ)": [-9.1, -7.6, -6.5, -5.8], "ωB97M-V": [-9.0, -7.5, -6.5, -5.7], "spread": [0.3, 0.3, 0.2, 0.2]}, "log10_rate_per_site_per_second_if_it_were_the_only_reaction": {"r²SCAN+rVV10": [-3.9, -2.4, -1.4, -0.7], "rev-vdW-DF2": [-4.0, -2.6, -1.5, -0.8], "optB88-vdW": [-4.0, -2.5, -1.5, -0.7], "HSE06-D3(BJ)": [-3.8, -2.4, -1.4, -0.6], "ωB97M-V": [-3.8, -2.3, -1.3, -0.6], "spread": [0.2, 0.3, 0.2, 0.2]}}, {"equation": "Mo(cht)(CO)₂* + H₂ → Mo(cht)(CO)(H₂)* + CO", "vibrations": "calculated", "over_its_transition_state_from_the_bound_molecule": {"log10_prefactor_per_second_at_250_C": 10.5, "log10_rate_constant_per_second": {"r²SCAN+rVV10": [-8.3, -4.7, -2.2, -0.5], "rev-vdW-DF2": [-8.9, -5.1, -2.6, -0.8], "optB88-vdW": [-8.8, -5.1, -2.6, -0.8], "HSE06-D3(BJ)": [-8.3, -4.7, -2.2, -0.5], "ωB97M-V": [-6.6, -3.3, -1.1, 0.5], "spread": [2.3, 1.8, 1.5, 1.3]}}, "log10_rate_per_site_per_second_if_it_were_the_only_reaction": {"r²SCAN+rVV10": [-15.9, -12.3, -9.9, -8.1], "rev-vdW-DF2": [-16.5, -12.8, -10.3, -8.4], "optB88-vdW": [-16.1, -12.5, -10.0, -8.2], "HSE06-D3(BJ)": [-15.7, -12.1, -9.7, -8.0], "ωB97M-V": [-14.1, -10.8, -8.6, -7.0], "spread": [2.4, 2.0, 1.7, 1.4]}}]}, "notes_on_the_results": {"doubts": ["The crystal's own narrow channels run straight through the slab, to its held back. Its lowest empty level lies at its back.", "D3's coefficients for Mo switch near these structures, by a step of about 0.10 eV for each such atom, so HSE06-D3(BJ)'s values are less sure."]}, "run_times": ["r²SCAN+rVV10 relaxation, with the learned potential PET-MAD choosing the steps, 17 runs (150 to 172 atoms): 51 to 660 s each on 16 vCPUs (AMD EPYC, Intel Xeon).", "r²SCAN+rVV10 single point, with a search for lower electronic states, 35 runs (150 to 172 atoms): 55 to 524 s each on 16 vCPUs (AMD EPYC, Intel Xeon).", "r²SCAN+rVV10 relaxation of a molecule in the DFT code, with the learned potential PET-MAD choosing the steps, 3 runs (2 to 22 atoms): 13 to 91 s each on 8 vCPUs (AMD EPYC).", "r²SCAN+rVV10 single point of a molecule in the DFT code, with a search for lower electronic states, 3 runs (2 to 22 atoms): 18 to 92 s each on 8 vCPUs (AMD EPYC).", "search for the step's paths with the learned potential PET-MAD and D3(BJ), 3 runs (172 atoms): 3,897 to 9,636 s each on 16 vCPUs (AMD EPYC, Intel Xeon).", "first guesses at the step's saddles with the learned potential PET-MAD and D3(BJ), 3 runs (172 atoms): 422 to 693 s each on 16 vCPUs (AMD EPYC, Intel Xeon).", "searches for saddles and their ends with a learned potential, and not DFT, 9 runs (172 atoms): 19 to 366 s each on one shared H100.", "turning groups about their bonds, with no energies, 3 runs: 3 to 4 s each on 4 vCPUs (AMD EPYC).", "checks of the proposed structures with the learned potential PET-MAD and D3(BJ), 3 runs (172 atoms): 539 to 876 s each on 8 vCPUs (AMD EPYC, Intel Xeon).", "r²SCAN+rVV10 search for saddles and their ends in the DFT code, with the learned potential PET-MAD choosing the steps, 3 runs (172 atoms): 1,746 to 31,015 s each on 32 vCPUs (AMD EPYC, Intel Xeon).", "r²SCAN+rVV10 search for saddles and their ends in the DFT code, with the learned potential PET-MAD choosing the steps, 5 runs (172 atoms): 1,735 to 7,278 s each on 16 vCPUs (Intel Xeon).", "anneals by molecular dynamics, and relaxations with a learned potential, and not DFT, 4 runs (150 to 172 atoms): 48 to 54 s each on one shared H100.", "rev-vdW-DF2 single point of a molecule in the DFT code, with a search for lower electronic states, 3 runs (2 to 22 atoms): 10 to 40 s each on 8 vCPUs (AMD EPYC).", "optB88-vdW single point of a molecule in the DFT code, with a search for lower electronic states, 3 runs (2 to 22 atoms): 10 to 45 s each on 8 vCPUs (AMD EPYC).", "HSE06-D3(BJ) single point of a molecule in the DFT code, with a search for lower electronic states, 2 runs (2 atoms): 9 to 17 s each on 8 vCPUs (AMD EPYC).", "ωB97M-V single point of a molecule in the DFT code, with a search for lower electronic states, 2 runs (2 atoms): 25 to 36 s each on 8 vCPUs (AMD EPYC).", "rev-vdW-DF2 single point, with a search for lower electronic states, 2 runs (170 to 172 atoms): 79 to 130 s each on 16 vCPUs (Intel Xeon).", "optB88-vdW single point, with a search for lower electronic states, 2 runs (170 to 172 atoms): 57 to 197 s each on 16 vCPUs (AMD EPYC, Intel Xeon).", "HSE06-D3(BJ) single point, with a search for lower electronic states, 2 runs (170 to 172 atoms): 579 to 818 s each on 16 vCPUs (Intel Xeon).", "ωB97M-V single point, with a search for lower electronic states, 2 runs (170 to 172 atoms): 2,539 to 2,883 s each on 16 vCPUs (Intel Xeon).", "rev-vdW-DF2 single points on 3 structures in the DFT code, with a search for lower electronic states (172 atoms): 452 s on 16 vCPUs (Intel Xeon).", "optB88-vdW single points on 3 structures in the DFT code, with a search for lower electronic states (172 atoms): 367 s on 16 vCPUs (Intel Xeon).", "HSE06-D3(BJ) single points on 3 structures in the DFT code, with a search for lower electronic states (172 atoms): 612 s on 16 vCPUs (AMD EPYC).", "ωB97M-V single points on 3 structures in the DFT code, with a search for lower electronic states (172 atoms): 4,595 s on 16 vCPUs (Intel Xeon).", "rev-vdW-DF2 single points on 5 structures in the DFT code, with a search for lower electronic states (172 atoms): 317 s on 16 vCPUs (AMD EPYC).", "optB88-vdW single points on 5 structures in the DFT code, with a search for lower electronic states (172 atoms): 317 s on 16 vCPUs (AMD EPYC).", "HSE06-D3(BJ) single points on 5 structures in the DFT code, with a search for lower electronic states (172 atoms): 1,445 s on 16 vCPUs (AMD EPYC).", "a run of the DFT code that needed more memory (172 atoms): 6,160 s on 16 vCPUs (Intel Xeon).", "ωB97M-V single points on 5 structures in the DFT code, with a search for lower electronic states (172 atoms): 2,883 s on 32 vCPUs (AMD EPYC).", "rev-vdW-DF2 single points on 4 structures in the DFT code, with a search for lower electronic states, 2 runs (172 atoms): 212 to 593 s each on 16 vCPUs (AMD EPYC, Intel Xeon).", "optB88-vdW single points on 4 structures in the DFT code, with a search for lower electronic states, 2 runs (172 atoms): 341 to 435 s each on 16 vCPUs (Intel Xeon).", "HSE06-D3(BJ) single points on 4 structures in the DFT code, with a search for lower electronic states, 2 runs (172 atoms): 1,714 to 3,295 s each on 16 vCPUs (Intel Xeon).", "ωB97M-V single points on 4 structures in the DFT code, with a search for lower electronic states, 2 runs (172 atoms): 4,256 to 6,840 s each on 16 vCPUs (AMD EPYC, Intel Xeon).", "HSE06-D3(BJ) single point of a molecule in the DFT code, with a search for lower electronic states (22 atoms): 51 s on 16 vCPUs (AMD EPYC).", "ωB97M-V single point of a molecule in the DFT code, with a search for lower electronic states (22 atoms): 137 s on 16 vCPUs (AMD EPYC).", "r²SCAN+rVV10 force constants by finite differences in the DFT code, 17 runs (150 to 172 atoms): 156 to 2,860 s each on 16 vCPUs (AMD EPYC, Intel Xeon).", "r²SCAN+rVV10 force constants by finite differences in the DFT code, 3 runs (2 to 22 atoms): 25 to 1,449 s each on 8 vCPUs (AMD EPYC, Intel Xeon)."]}